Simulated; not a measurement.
{"property": "adsorption energy beyond DFT", "adsorbate": "MoF6", "adsorbate_name": "molybdenum hexafluoride", "adsorbate_formula": "F6Mo", "surface": "TiN(111), with a full layer of O in the places of the next N", "series": ["Adsorption of compounds of Mo on TiN(111), with a full layer of O in the places of the next N, changing the ligands", "Adsorption of the compounds MF6 on TiN(111), with a full layer of O in the places of the next N, changing the central atom M", "Adsorption of MoF6 on TiN(111), changing how the surface is ended"], "definition": "The energy of the slab with one adsorbate, less those of the relaxed clean slab and the free adsorbate, so that a negative one means binding. It has no zero-point, thermal or spin–orbit term.", "slab": "The slab was cut from the bulk crystal, with 7 atomic layers, of which 4 are Ti. The lowest 3 are held at the bulk's places. A held layer of O covers its back. Its cell has 48 Ti, 36 N and 24 O, and one adsorbate on one side, which is 1.08 per nm².", "structures": "A value beyond DFT is from single points on r²SCAN+rVV10's lattice and structures, and not at its own minimum. The structure with the adsorbate is the lowest found in which it stays whole, from poses that learned potentials proposed. Its Mo is bonded to 1 Ti of the surface; 3 of its F are each bonded to 1 Ti of the surface. Within the slab 3 Ti–N bonds opened.", "methods": {"RPA": "Exact exchange and the RPA's correlation on PBEsol's orbitals, with PAW, cutoffs of 570 eV for the orbitals and 200 eV for the response, and the DFT code's own corrections for that cutoff and for the mesh. It takes the whole slab, without spin, in a cell 26 Å high, with a shifted 2×2 mesh, and the free adsorbate in a box. The slab has Fermi–Dirac smearing of 0.1 eV.", "the functionals": "Plane-wave PAW DFT, with a dipole correction and Gaussian smearing of 0.2 eV, extrapolated to none. r²SCAN+rVV10 relaxed the slabs at a cutoff of 570 eV with a shifted 2×2 mesh, and their energies are single points with a shifted 3×3 mesh. rev-vdW-DF2 and vdW-DF2 each relaxed the lowest structure and its references again, with no search of its own (so a looser form may be lower in it) and with the slab scaled to its own lattice, at 510 eV (570 for vdW-DF2). The free adsorbate is in a box, at Γ with 0.01 eV of smearing. The DFT code's cutoffs are the middle of a smooth edge, and its single points have its search for lower electronic states. The slab's runs have no spin, and that with the adsorbate was tested for a magnetic state."}, "known_errors": {"beyond DFT": "This sort of face and adsorbate is unchecked against measurements. In tests of convergence alone, a finer mesh or a higher response cutoff moved the RPA by 0.01 eV (1%) on average.", "the functionals": "This sort of face wasn't checked against measurements. On others r²SCAN+rVV10 mostly bound small adsorbates too strongly, with mean errors of 23% for atoms, radicals and CO on bare metals, 31% for other molecules there and 41% on bare conducting compounds. Against the RPA on its own structures, on Cu, Ru, Mo and TiN, r²SCAN+rVV10 bound molecules more strongly by 0.42 eV on average (44%, in 38 cases), and atoms and radicals by 0.45 eV (12%, in 17). rev-vdW-DF2 did so by 21% and 13%. In 70 random cases, two searches that were at least as thorough as this one differed by over 0.05 eV in five (by up to 1.2 eV, or about 50%), and in a sixth only one of them found a minimum with the molecule whole. So a lower structure is missed in a few per cent or more. In 25 cases, 1.3 to 2 times the area moved the energy by 0.02 eV on average (1%), and 0.19 at most. On ten metallic faces two more held layers moved CO's and O's energies by 0.06 eV on average (2%), and by 0.13 at most."}, "notes": ["This structure is in effect an addition, in which its F atoms have largely pulled a Ti out of the surface.", "The full, ordered layer is an idealised ending."], "adsorption_energy_eV": {"RPA": -1.51, "r²SCAN+rVV10": -1.65, "rev-vdW-DF2": -1.07, "vdW-DF2": -2.12}, "agreement": "All the methods agree on the sign.", "structure": {"about": "In Å, from the slab's nearest atom, with z along the outward normal.", "cell_ang": [[10.347, 0.0, 0.0], [-5.174, 8.961, 0.0], [0.0, 0.0, 30.0]], "adsorbate": ["Mo 0.28 -0.01 2.50", "F -0.45 1.30 3.57", "F 2.05 -0.01 2.89", "F 0.63 -1.52 1.20", "F -0.44 -1.32 3.57", "F -1.43 0.00 1.45", "F 0.63 1.51 1.20"], "nearest_atoms_of_the_slab": ["Ti 0.00 0.00 0.00", "O -0.94 -1.47 -0.96", "O -0.94 1.46 -0.96", "O 1.67 0.00 -0.91", "O 1.65 -3.00 -1.03", "O 1.65 2.99 -1.03", "O -3.52 -0.01 -1.03", "Ti -0.06 -2.88 -1.98", "Ti -0.07 2.89 -1.98", "Ti 2.45 -1.46 -2.01", "Ti 2.45 1.47 -2.01", "N -1.87 0.00 -3.25", "N 0.82 -1.56 -3.24", "N 0.82 1.55 -3.24"]}, "run_times": ["the RPA on PBEsol's orbitals, in the DFT code (115 atoms): 214 s on one H100.", "the RPA on PBEsol's orbitals, in the DFT code (108 atoms): 184 s on one H200.", "the RPA on PBEsol's orbitals, for the free adsorbate, in the DFT code (7 atoms): 25 s on one H100."]}